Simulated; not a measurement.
{"subject": "a clean grain boundary", "material": "MgO (rock salt)", "boundary": "Σ3 (77-5)/(-1 -1 11)[1-10] asymmetric tilt boundary", "method": "Plane-wave PAW DFT in our DFT code, at 0 K, without vibrations or spin–orbit coupling. The cell is a periodic bicrystal of 156 atoms, with two equivalent boundaries about 16 Å apart. r²SCAN relaxed its atoms (to 0.01 eV/Å, from a shaken start in place of the program's test for saddles) and its third vector, with the other two held at r²SCAN's bulk lattice. The boundary's energy is the bicrystal's excess over the perfect crystal, on the same k-points in the plane. The work of separation is the energy to part one boundary into two faces in 2 times its repeat (as those in its own had no gap), so it has no plastic work and no larger reconstruction. The faces are as the cut leaves them, and may keep part of the boundary. r²SCAN relaxed the faces on a coarser mesh, and their energy is on one as fine as the bicrystal's. The values in HSE06 and PBEsol are single points on r²SCAN's structures, scaled evenly to each method's own bulk volume. The bicrystal's mesh has 9 k-points (7 in HSE06), a Gaussian smearing of 0.01 eV is extrapolated to none, and the smooth cutoff's middle is 540 eV in r²SCAN, 510 eV in HSE06 and 510 eV in PBEsol. The search for lower electronic states was on for these energies.", "search": "Potentials only proposed the structures. 1,475 trials, many with annealing, varied the grains' slide and the boundary's number of atoms, in one coincidence cell alone, at the crystal's own composition. Most ran on the learned potential NEP89, and the learned potential PET-MAD ranked the best. The first two searches, which were independent, ended on the same energy. r²SCAN relaxed 3 candidates, and this is the lowest that ended soundly, or the simplest within 0.003 J/m² plus 0.7% of it. The cut is the weakest that the potential found among 139 flat and wavy ones.", "lab_check": "Too few measurements could be compared to pass or fail our energies of oxides' boundaries. The mean error of r²SCAN was 0.83 J/m² for 2 loosely measured polycrystals, MgO and Al₂O₃ (45% of their size). Two or three ordered boundaries stood for each.", "our_tests": "These are of samples from all our crystals. Of 62 boundaries searched again, about three times as long and from other seeds, 4 fell by 3 to 5% in energy and no other by over 1%. In 30, grains 1.7 times as thick changed the energy by 1.3% on average (at most 6.5%), and the excess volume by 0.03 Å (10% of its mean). Relaxing 13 again, with no symmetry and the program's own tolerances and test for saddles, left 12 within 0.5%, while one grain of the other transformed. On six, VASP's r²SCAN was within 3% of our DFT code's in the work of separation, and in the energy within 4%, or 0.003 J/m² for a twin of 0.02.", "doubts": ["Its work of separation is an upper bound, as a larger repeat or a further search may find a weaker cut.", "Some of these results are doubtful; see the notes after them."], "geometry": {"disorientation_deg": 60.0, "lower_grain's_directions": {"x": "[1-10]", "y": "[-5 -5 -14]"}, "r²SCAN_lattice_constants_A": [4.204, 4.204, 4.204], "in_series": ["the misorientation of the (111) twin, on other planes through [1-10], at 62.1° (the plane's inclination to (111))"]}, "boundary_energy_J_m2": {"r²SCAN": 2.56, "HSE06": 2.477, "PBEsol": 2.417}, "work_of_separation_J_m2": {"r²SCAN": 1.8, "HSE06": 1.62, "PBEsol": 1.68}, "agreement": "The methods agree on the sign of the boundary's energy, and span 6% of r²SCAN's value. The methods agree on the sign of the work of separation, and span 10% of r²SCAN's value.", "r²SCAN_plain_faces": {"about": "r²SCAN relaxed the perfect crystal's slab, 14 Å thick or more and in its smallest repeat, at the flat cut on this plane that the potential found weakest. Where the grains' planes differ, it's the mean of their two slabs. Those faces may be polar, and then lie far above the reconstructed ones that a real crystal would have. The work to those faces is the work of that cleaving less the boundary's energy.", "work_of_cleaving_the_perfect_crystal_J_m2": 6.14, "work_of_separation_to_those_faces_J_m2": 3.58}, "r²SCAN_form": {"about": "A bond joins unlike atoms within 2.63 Å, so any between like atoms go uncounted. An atom is disturbed if its nearest shells, of twelve or more atoms, lie, as a root mean square, over a tenth of the shortest bond from their places in either grain. A hole's radius is the distance from its middle to the nearest nucleus. Counts are for one boundary.", "excess_volume_A3_per_A2": 0.85, "repeat_in_coincidence_cells": 1, "repeat's_area_A2": 49.0, "the_boundary's_plane_is": "no mirror or glide plane", "disturbed_atoms_per_nm2": 65.3, "net_bonds_missing_per_nm2": 26.5, "bonds_cut_in_separation_per_nm2": 22.5, "shortest_distances_A": {"bicrystal": {"Mg–Mg": 2.57, "Mg–O": 1.87, "O–O": 2.74}, "bulk": {"Mg–Mg": 2.97, "Mg–O": 2.1, "O–O": 2.97}}, "roomiest_hole's_radius_A": {"bicrystal": 2.13, "bulk": 1.82}}, "r²SCAN_sites": {"about": "The 12 most disturbed of the boundary's unlike sites, and then the bulk's.", "columns": ["element", "height_over_the_boundary_A", "in_each_repeat", "bonds", "shortest_bond_A", "mean_bond_A", "voronoi_volume_A3", "bader_charge_e"], "rows": [["Mg", -0.64, 1, 4, 1.87, 1.97, 12.2, 1.72], ["O", 1.26, 1, 4, 1.88, 1.97, 12.1, -1.72], ["O", -2.3, 1, 4, 1.88, 1.97, 12.0, -1.71], ["Mg", -1.02, 1, 4, 1.88, 1.94, 11.0, 1.71], ["O", 0.76, 1, 4, 1.87, 1.94, 11.2, -1.71], ["Mg", 2.53, 1, 4, 1.88, 1.94, 11.3, 1.71], ["Mg", 0.79, 1, 5, 2.03, 2.14, 11.0, 1.75], ["O", -0.67, 1, 5, 2.06, 2.08, 10.3, -1.72], ["O", -2.94, 1, 5, 1.92, 2.05, 10.2, -1.72], ["O", 1.62, 1, 5, 2.03, 2.07, 10.9, -1.73], ["Mg", -3.96, 1, 4, 1.92, 1.98, 11.8, 1.72], ["Mg", -0.96, 1, 6, 2.06, 2.14, 9.8, 1.75], ["Mg", "bulk", null, 6, 2.1, 2.1, 9.3, 1.74], ["O", "bulk", null, 6, 2.1, 2.1, 9.3, -1.74]]}, "band_edges_eV": {"about": "The bicrystal's levels are of its sampled k-points alone, which can miss their extremes by tenths of an eV, and a level within about 0.05 eV of an edge can't be told from it. The grains' edges are the perfect crystal's, aligned by the potentials at the atoms in their middles, and where the grains differ, the edge nearer to midgap is taken, and their offset alone narrows the cell's gap. A level beyond its edge, or a gap wider than the crystal's, comes from that sampling or the thin grains, and means only that no level was found in the gap there.", "r²SCAN": {"gap": 3.23, "the_perfect_crystal's_gap": 5.69, "highest_filled_level_over_the_valence_edge": 0.41, "lowest_empty_level_over_the_conduction_edge": -1.44, "upper_grain's_edges_over_the_lower's": 0.61}, "HSE06": {"gap": 4.14, "the_perfect_crystal's_gap": 6.55, "highest_filled_level_over_the_valence_edge": 0.37, "lowest_empty_level_over_the_conduction_edge": -1.43, "upper_grain's_edges_over_the_lower's": 0.61}, "PBEsol": {"gap": 2.57, "the_perfect_crystal's_gap": 4.62, "highest_filled_level_over_the_valence_edge": 0.37, "lowest_empty_level_over_the_conduction_edge": -1.13, "upper_grain's_edges_over_the_lower's": 0.54}}, "r²SCAN_other_forms": [{"repeat_in_coincidence_cells": 1, "boundary_energy_J_m2": 2.563, "excess_volume_A3_per_A2": 0.8}, {"repeat_in_coincidence_cells": 1, "boundary_energy_J_m2": 2.621, "excess_volume_A3_per_A2": 0.82}], "r²SCAN_structure": {"about": "The relaxed bicrystal, in Cartesian Å. One boundary lies at z = 15.63, and the other at about 0.", "cell": [[2.973, 0.0, 0.0], [1.486, 16.483, 0.0], [1.486, 4.535, 31.257]], "atoms": ["Mg 2.23 9.85 0.45", "Mg 0.74 6.92 1.09", "O 3.72 14.55 1.12", "O 2.23 11.66 1.31", "Mg 2.23 16.02 1.41", "Mg 0.74 2.41 1.47", "O 2.23 1.13 1.57", "O 3.72 8.96 1.66", "Mg 2.23 13.57 2.17", "O 2.23 6.54 2.30", "Mg 3.72 11.02 2.64", "O 0.74 3.80 2.75", "Mg 2.23 8.39 3.12", "O 2.23 15.45 3.39", "Mg 0.74 5.75 3.47", "O 3.72 12.83 3.61", "Mg 2.23 3.40 3.95", "O 2.23 10.27 3.98", "Mg 2.23 17.07 4.41", "O 3.72 7.73 4.46", "Mg 3.72 14.67 4.50", "O 2.23 5.16 4.90", "Mg 2.23 12.16 4.92", "O 0.74 2.49 5.15", "Mg 3.72 9.60 5.34", "O 3.72 16.56 5.62", "Mg 2.23 7.06 5.76", "O 2.23 14.01 5.93", "Mg 0.74 4.54 6.21", "O 3.72 11.46 6.29", "Mg 2.23 1.94 6.56", "O 2.23 8.92 6.70", "Mg 2.23 15.84 6.92", "O 3.72 6.37 7.13", "Mg 3.72 13.33 7.22", "O 2.23 3.81 7.48", "Mg 2.23 10.77 7.61", "O 0.74 1.28 7.86", "Mg 3.72 8.24 8.04", "O 3.72 15.21 8.22", "Mg 2.23 5.71 8.46", "O 2.23 12.68 8.60", "Mg 0.74 3.16 8.86", "O 3.72 10.11 8.95", "Mg 3.72 17.13 9.16", "O 2.23 7.56 9.38", "Mg 2.23 14.54 9.52", "O 3.72 5.02 9.79", "Mg 3.72 11.95 9.87", "O 2.23 2.48 10.14", "Mg 2.23 9.42 10.32", "O 2.23 16.41 10.46", "Mg 3.72 6.88 10.73", "O 3.72 13.99 10.93", "Mg 2.23 4.33 11.15", "O 2.23 11.33 11.18", "Mg 0.74 1.82 11.58", "O 3.72 8.75 11.61", "Mg 3.72 15.89 11.67", "O 2.23 6.21 12.10", "Mg 2.23 13.08 12.13", "O 3.72 3.66 12.47", "Mg 3.72 10.73 12.61", "O 3.72 17.52 12.69", "Mg 2.23 8.10 12.96", "O 3.72 12.68 13.33", "Mg 3.72 5.46 13.44", "O 2.23 9.94 13.78", "Mg 2.23 2.91 13.90", "O 3.72 7.53 14.42", "O 2.23 15.35 14.51", "Mg 3.72 14.07 14.61", "Mg 3.72 16.94 14.67", "O 2.23 4.82 14.76", "O 2.23 18.41 14.96", "Mg 3.72 9.56 14.99", "Mg 2.23 6.63 15.62", "O 3.72 10.79 16.39", "Mg 3.72 4.26 16.42", "O 3.72 13.63 16.53", "Mg 2.23 12.05 16.54", "Mg 2.23 15.18 16.79", "O 3.72 16.60 16.85", "O 3.72 6.25 16.88", "Mg 2.23 18.15 17.00", "O 2.23 3.14 17.25", "Mg 3.72 7.63 18.16", "O 2.23 8.88 18.28", "Mg 3.72 10.39 18.33", "O 2.23 11.92 18.57", "Mg 3.72 13.40 18.72", "O 2.23 14.88 18.83", "Mg 3.72 16.42 19.02", "O 5.20 17.86 19.17", "Mg 2.23 2.94 19.29", "O 3.72 4.31 19.78", "Mg 2.23 5.64 20.03", "O 3.72 7.15 20.09", "Mg 2.23 8.69 20.34", "O 3.72 10.15 20.47", "Mg 2.23 11.65 20.62", "O 3.72 13.14 20.79", "Mg 2.23 14.64 20.95", "O 3.72 16.10 21.12", "Mg 5.20 17.60 21.30", "O 3.72 19.02 21.58", "Mg 3.72 3.96 21.80", "O 2.23 5.48 22.05", "Mg 3.72 6.91 22.23", "O 2.23 8.41 22.37", "Mg 3.72 9.90 22.55", "O 2.23 11.38 22.71", "Mg 3.72 12.88 22.86", "O 2.23 14.34 23.04", "Mg 3.72 15.85 23.22", "O 5.20 17.28 23.44", "Mg 3.72 18.75 23.67", "O 3.72 3.73 23.90", "Mg 2.23 5.17 24.11", "O 3.72 6.68 24.30", "Mg 2.23 8.14 24.47", "O 3.72 9.64 24.63", "Mg 2.23 11.11 24.78", "O 3.72 12.61 24.96", "Mg 2.23 14.10 25.10", "O 3.72 15.54 25.29", "Mg 5.20 17.06 25.53", "O 3.72 18.48 25.76", "Mg 5.20 19.90 26.03", "O 2.23 4.92 26.22", "Mg 3.72 6.38 26.38", "O 2.23 7.88 26.55", "Mg 3.72 9.37 26.72", "O 2.23 10.87 26.87", "Mg 3.72 12.32 26.99", "O 2.23 13.87 27.25", "Mg 3.72 15.38 27.31", "O 5.20 16.71 27.56", "Mg 3.72 18.08 28.05", "O 5.20 19.64 28.16", "Mg 2.23 4.60 28.32", "O 3.72 6.14 28.51", "Mg 2.23 7.62 28.62", "O 3.72 9.10 28.76", "Mg 2.23 10.62 29.00", "O 3.72 12.14 29.06", "Mg 2.23 13.39 29.17", "O 3.72 17.87 30.09", "Mg 5.20 19.35 30.34", "O 5.20 14.77 30.45", "O 3.72 20.91 30.48", "Mg 3.72 5.84 30.55", "Mg 3.72 8.97 30.80", "O 2.23 7.39 30.81", "Mg 5.20 16.76 30.91", "O 2.23 10.23 30.94"]}, "notes_on_the_results": {"doubts": ["Few or none of the search's random starts led straight to this form, so a lower one may well exist.", "Its faces are lower in a repeat twice as long, in which polar ones can be neutral, and the work is to those. "]}, "run_times": ["search for the boundary's low forms, on the learned potential NEP89 (in LAMMPS) and the learned potential PET-MAD, 2 runs: 1,599 to 1,602 s each on 16 vCPUs (AMD EPYC).", "r²SCAN relaxation of the bulk, in our DFT code (2 atoms): 5 s on 16 vCPUs (AMD EPYC).", "r²SCAN relaxation of one form of the boundary, with single points of it and of the perfect crystal, in our DFT code, 3 runs (154 to 162 atoms): 130 to 661 s each on 16 vCPUs (AMD EPYC, Intel Xeon).", "r²SCAN single points of the bicrystal and the perfect crystal, in our DFT code (156 atoms): 203 s on 16 vCPUs (AMD EPYC).", "search for the weakest cut, on the learned potential PET-MAD, 2 runs (156 to 312 atoms): 260 to 400 s each on 16 vCPUs (AMD EPYC).", "r²SCAN relaxation and single point of the cleaved cell, in our DFT code, 2 runs (156 atoms): 1,317 to 2,074 s each on 32 vCPUs (AMD EPYC, Intel Xeon).", "r²SCAN relaxation and single point of the cleaved cell, in our DFT code, 3 runs (74 to 312 atoms): 34 to 69 s each on one H100.", "HSE06 relaxation of the bulk, in our DFT code (2 atoms): 25 s on 16 vCPUs (AMD EPYC).", "HSE06 single points of the bicrystal and the perfect crystal, in our DFT code (156 atoms): 117 s on one H100.", "HSE06 single point of the cleaved cell, in our DFT code (312 atoms): 114 s on one H100.", "PBEsol relaxation of the bulk, in our DFT code (2 atoms): 5 s on 16 vCPUs (AMD EPYC).", "PBEsol single points of the bicrystal and the perfect crystal, in our DFT code (156 atoms): 24 s on one H100.", "PBEsol single point of the cleaved cell, in our DFT code (312 atoms): 25 s on one H100.", "r²SCAN single points of the bicrystal and the perfect crystal, in our DFT code, 2 runs (154 to 162 atoms): 18 to 22 s each on one H100.", "search for the perfect crystal's weakest flat cut, on the learned potential PET-MAD (74 atoms): 87 s on 8 vCPUs (AMD EPYC)."]}